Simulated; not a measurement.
{"formula": "K2LiInAs2", "space_group": "Cmce", "property": "point defect", "of": {"defect": "Mg on Li's site"}, "method": {"name": "HSE06 supercell at one k-point, with the atoms held where r²SCAN+rVV10 left them after a search in PBEsol, and corrected for its size", "program": "VASP 6.6.1, with our DFT code for the band gap and the permittivities, and pydefect 0.10.1 for the correction"}, "notes": ["Charges from +1 to −1 were calculated, in a supercell of 48 atoms whose images lie 11.9 Å apart. There, at one mean-value k-point, away from Γ, VASP relaxed ten defect structures with PBEsol, and then, with r²SCAN+rVV10, the best at each charge that the defect held. A relaxation stops, often at its first step in the second functional, once it is predicted to gain under 4 meV more in the first or 8 meV in the second, and that gain is counted. One that runs out of steps may have up to 50 meV left. The size correction (after Kumagai and Oba) uses a static permittivity of 9.0 to 14.0 by axis.", "Only the nearest neighbours are listed, so longer bonds may be left out.", "A shallow level's depth isn't the hybrid's own, since the model takes its mass and permittivity from the study in r²SCAN.", "The remaining notes are on the crystal's structure and ground state.", "The gap in r²SCAN+rVV10 is typically 20 to 30% too narrow, by our tests."], "caution": "Some of these results are doubtful; see the notes after them.", "structure": {"cell": {"a": 12.818, "b": 15.461, "c": 6.367}, "sites": [["K", "8e", 0.25, 0.1766, 0.25], ["K", "8f", 0, 0.1741, 0.7263], ["Li", "8d", 0.3805, 0, 0], ["In", "8d", 0.1319, 0, 0], ["As", "8e", 0.25, 0.3987, 0.25], ["As", "8f", 0, 0.0984, 0.2312]], "relaxed_in": "r²SCAN+rVV10", "starting_structure": "a measured one from the Crystallography Open Database"}, "values": {"host_band_gap_eV": 1.42, "stable_charges": [1, 0], "transition_levels": [{"charges": "+1/0", "above_valence_band_eV": 1.4, "below_conduction_band_eV": 0.02, "kind": "shallow donor"}]}, "ground_state": {"method": "r²SCAN+rVV10", "program": "our DFT code", "energy_above_hull_meV_per_atom": 0, "magnetic_order": "none"}, "notes_on_the_results": {"notes": ["VASP then ran HSE06 on two of the defect's structures and on the perfect cell, with the atoms held. Those are the states that were stable in r²SCAN or might become so, and the hybrid hasn't tested any other charge. The valence-band top is the perfect cell's highest level, moved by r²SCAN's step from its k-point to the true top, and the gap of 1.4 eV is HSE06's by our DFT code.", "As the Fermi level rises through the gap, the defect's charge goes from +1 to 0. (+1/0) is shallow: no deeper state of its electron was found, and a hydrogen-like model with a calculated band mass of 0.17 free-electron masses binds it by roughly 0.018 eV. No negative state was found to be stable in the gap.", "Counting from the valence-band top, the study from r²SCAN+rVV10's energies, in the same gap, has (+1/0) shallow, about 0.018 eV from the conduction-band bottom by a hydrogen-like model.", "At a charge of +1, it has 4 As at 2.72 Å, 1 Li at 3.09 Å and 3 In at 3.25 to 3.28 Å, where Li had 4 As at 2.75 to 2.79 Å, 1 Li at 3.06 Å and 3 In at 3.19 Å.", "In HSE06 some of the charge is in a band at a charge of 0, so that state is left out.", "At a charge of −1 the extra electrons spread widely from each of the search's usual starting structures that settled in PBEsol, whose conduction band lies too low. So four distorted starting structures were relaxed again at a k-point where that band lies 0.18 eV higher. None gave a settled structure with those electrons localised in the gap. A DX centre isn't ruled out.", "These further numbers aren't settled. A state at a charge of 0 isn't counted, since some of the charge is in a band. If it is counted, then by HSE06's own states, at +1 and 0, (+1/0) lies 0.56 eV inside the conduction band. The energy of so spread an electron depends on the cell. At its one k-point, the perfect crystal's lowest empty level lies 0.85 eV above the conduction-band bottom, and the electron gains up to 0.10 eV by exchange with itself."], "on_the_method": {"known_error": "Twenty donors' levels were 0.13 eV from measured ones on average, but the eight deeper than 0.1 eV were 0.3 off and the worst 1.2."}}, "run_times": {"this_property": ["Our DFT code, r²SCAN single point (24 atoms, 16 k-points): 22 s on 4 vCPUs (AMD EPYC).", "Our DFT code, r²SCAN single point (24 atoms, 72 k-points): 12 s on 16 vCPUs (AMD EPYC).", "Our DFT code, r²SCAN single point with band energies (24 atoms, 16 k-points, bands at 31 k-points): 12 s on 16 vCPUs (AMD EPYC).", "Our DFT code, r²SCAN single point with band energies, 3 runs (24 atoms, 16 k-points): from 27 s (bands at 9 k-points) to 31 s (bands at 5 k-points) on 4 vCPUs (AMD EPYC), summing to 86 s.", "Our DFT code, HSE06 single point with band energies (24 atoms, 45 k-points, bands at 1 k-point): 5.1 min on 32 vCPUs (AMD EPYC).", "Our DFT code, r²SCAN single point with band energies (24 atoms, 45 k-points, bands at 4 k-points): 12 s on 16 vCPUs (AMD EPYC).", "Our DFT code, r²SCAN DFPT Γ-point phonons, permittivity and Born charges with their ground state (24 atoms, 45 k-points, further k-points of its own for the field's response): 2.9 min on 16 vCPUs (AMD EPYC).", "pydefect, finite-size charge corrections, 10 runs: 2 to 3 s each on 4 vCPUs, summing to 24 s.", "Its runs, timed or not, include those on the perfect crystal, and the semilocal search for the defect's structures."]}}